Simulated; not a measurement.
{"series": "Capture at the levels of Al_Zr–Y_Hf in Hf₀.₅Zr₀.₅O₂ in hafnia's polar orthorhombic form, with Hf and Zr in alternate (001) planes", "what_changes": "the charge", "about": "These values are gathered from the members' own records, and the series may have further members that aren't given here. A pair of members is compared in the methods that have both. The methods disagree on it if two put it in opposite orders, each by more than any stated margin, and it's otherwise too close to tell if one is within that margin. Signs are counted likewise. A percentage is null where the mean size is within the margin. Agreement between methods doesn't show that they're right.", "quantities": [{"quantity": "the level above the valence band, in eV", "methods_and_checks": ["DFT, in supercells of 120 to 224 sites, with the screened hybrid HSE06, r²SCAN with 1/ε∞ of exact exchange (DD-r²SCAN), the middle-range hybrid HISS and plain r²SCAN. Each has its own band edges and its own curves, along the line between the two charges' minima. A small v is a vacancy. HSE06's levels passed their lab check, missing 55 measured ones, mostly in Si, Ge and GaN, by 0.13 eV on average (10% of the gap), while HISS's and r²SCAN's failed it. HSE06's differences within a host missed by 0.14 eV, nearly their own mean size, its only three in oxides were about 0.4 eV too shallow, and no gate oxide or silicon nitride was checked."], "members": [{"member": "(+1/0)", "note": "Its own record has further notes. It's outside the gap in r²SCAN. The search for starts, in HSE06 or r²SCAN, met a state well under its own lowest Al_Zr–Y_Hf(+1), at this charge or another, in which the host had rearranged further or another defect had formed. That state wasn't taken as a start.", "HSE06": 0.55, "DD-r²SCAN": 0.93, "HISS": 1.01, "r²SCAN": -0.02}, {"member": "(0/-1)", "note": "-1 is never the stable charge. Its own record has further notes.", "HSE06": 1.69, "DD-r²SCAN": 1.79, "HISS": 2.21, "r²SCAN": 0.6}, {"member": "(-1/-2)", "note": "-1 is never the stable charge.", "DD-r²SCAN": 1.69, "HISS": 1.84, "r²SCAN": 0.57}]}, {"quantity": "the mean of the two charges' relaxation energies, in eV", "methods_and_checks": ["DFT, in supercells of 120 to 224 sites, with the screened hybrid HSE06, r²SCAN with 1/ε∞ of exact exchange (DD-r²SCAN), the middle-range hybrid HISS and plain r²SCAN. Each has its own band edges and its own curves, along the line between the two charges' minima. A small v is a vacancy. These missed their lab check: 20 in HSE06, mostly in GaN, were too large by 0.17 eV on average (53% of their mean), as an offset and not a factor, though changes within a host were good to 28%."], "members": [{"member": "(+1/0)", "note": "Its own record has further notes. HSE06's, DD-r²SCAN's and r²SCAN's rest on an extended curve.", "HSE06": 1.17, "DD-r²SCAN": 1.24, "HISS": 1.36}, {"member": "(0/-1)", "note": "-1 is never the stable charge. Its own record has further notes. HSE06's, DD-r²SCAN's and HISS's rest on an extended curve. In r²SCAN the relaxation energy of Al_Zr–Y_Hf(0) is from a calculated point that the curves leave out, where the carrier has partly spread.", "HSE06": 3.55, "DD-r²SCAN": 3.59, "HISS": 4.26}, {"member": "(-1/-2)", "note": "-1 is never the stable charge. HSE06's and r²SCAN's rest on an extended curve.", "HSE06": 1.41, "DD-r²SCAN": 1.48, "HISS": 1.6, "r²SCAN": 1.16}]}, {"quantity": "the classical barrier to capturing an electron, in eV, where the level is in the gap and the curves give one under 2.5", "methods_and_checks": ["DFT, in supercells of 120 to 224 sites, with the screened hybrid HSE06, r²SCAN with 1/ε∞ of exact exchange (DD-r²SCAN), the middle-range hybrid HISS and plain r²SCAN. Each has its own band edges and its own curves, along the line between the two charges' minima. A small v is a vacancy. These missed their lab check: half of 16 in HSE06 were 0.12 to 2.3 eV where the measured activation energy is under 0.09, so a high one doesn't show that the real capture is slow."], "members": [{"member": "(+1/0)", "note": "Its own record has further notes."}, {"member": "(0/-1)", "note": "-1 is never the stable charge. Its own record has further notes. HSE06's, DD-r²SCAN's, HISS's and r²SCAN's rest on an extended curve.", "HSE06": 0.01, "DD-r²SCAN": 0.0, "HISS": 0.03, "r²SCAN": 0.0}, {"member": "(-1/-2)", "note": "-1 is never the stable charge."}]}, {"quantity": "the classical barrier to capturing a hole, in eV, where the level is in the gap and the curves give one under 2.5", "methods_and_checks": ["DFT, in supercells of 120 to 224 sites, with the screened hybrid HSE06, r²SCAN with 1/ε∞ of exact exchange (DD-r²SCAN), the middle-range hybrid HISS and plain r²SCAN. Each has its own band edges and its own curves, along the line between the two charges' minima. A small v is a vacancy. These missed their lab check: half of 16 in HSE06 were 0.12 to 2.3 eV where the measured activation energy is under 0.09, so a high one doesn't show that the real capture is slow."], "members": [{"member": "(+1/0)", "note": "Its own record has further notes. HSE06's, DD-r²SCAN's and HISS's rest on an extended curve.", "HSE06": 0.06, "DD-r²SCAN": 0.01, "HISS": 0.02}, {"member": "(0/-1)", "note": "-1 is never the stable charge. Its own record has further notes."}, {"member": "(-1/-2)", "note": "-1 is never the stable charge. HSE06's, DD-r²SCAN's, HISS's and r²SCAN's rest on an extended curve.", "HSE06": 0.0, "DD-r²SCAN": 0.02, "HISS": 0.01, "r²SCAN": 0.06}]}]}